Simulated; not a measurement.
{"formula": "CoInTeO6", "space_group": "P312", "property": "infrared spectrum", "method": {"name": "r²SCAN+U (U = 2.3 eV on Co), from the harmonic vibrations at Γ and the Born charges", "program": "dft", "known_error": "In our tests of r²SCAN on 200 measured infrared and Raman lines of 41 crystals, half of the frequencies were within 1.6% and nine in ten within 7%, soft ones worst, but no intensity was compared with a measurement."}, "notes": ["By symmetry, the optical modes are 3A1, seen in Raman spectra alone; 5A2, seen in infrared spectra alone; and 8E, seen in both Raman and infrared spectra.", "Only a few kinds of bond are examined in naming a mode's motion, so it may also stretch others.", "The lines are at their harmonic, transverse frequencies. Stability away from Γ wasn't calculated. Intensities are areas, averaged over directions and for a mole of the formula as it's written. A relative one has the largest as 100, and is null where symmetry forbids the line. Brackets give the direction of the field that is absorbed. Only the main shares of the kinetic energy are given.", "The values leave out spin–orbit coupling.", "The remaining notes are on the crystal's structure and ground state.", "In a compound of low-spin Fe, Co or Ni without moments, the gap in r²SCAN+U can be too wide as well as too narrow."], "structure": {"cell": {"a": 4.982, "c": 4.623}, "sites": [["Co", "1a", 0, 0, 0], ["In", "1d", "1/3", "2/3", 0.5], ["Te", "1e", "2/3", "1/3", 0], ["O", "6l", 0.3301, 0.0239, 0.7729]], "relaxed_in": "r²SCAN+U (U = 2.3 eV on Co)", "starting_structure": "a guess, made by putting other elements into another crystal's structure, and relaxing or resizing it with learned potentials"}, "values": {"infrared_active_lines": 13, "strongest_line_cm-1": 533, "its_intensity_km_per_mol": 2427, "total_intensity_km_per_mol": 5405, "highest_polar_longitudinal_frequency_cm-1": 742, "lines": [{"frequency_cm-1": 158, "symmetry": "A2 (∥ c)", "relative_intensity": 10, "raman_active": false, "kinetic_energy": "In 51%, O 37%"}, {"frequency_cm-1": 184, "symmetry": "E (⊥ c)", "relative_intensity": 9, "raman_active": true, "kinetic_energy": "In 70%"}, {"frequency_cm-1": 224, "symmetry": "A2 (∥ c)", "relative_intensity": 0, "raman_active": false, "kinetic_energy": "Te 52%, Co 30%"}, {"frequency_cm-1": 288, "symmetry": "E (⊥ c)", "relative_intensity": 4, "raman_active": true, "kinetic_energy": "O 88%"}, {"frequency_cm-1": 332, "symmetry": "A2 (∥ c)", "relative_intensity": 1, "raman_active": false, "kinetic_energy": "O 70%"}, {"frequency_cm-1": 342, "symmetry": "E (⊥ c)", "relative_intensity": 18, "raman_active": true, "kinetic_energy": "O 75%, Te 23%"}, {"frequency_cm-1": 397, "symmetry": "E (⊥ c)", "relative_intensity": 1, "raman_active": true, "kinetic_energy": "Co 46%, O 38%, Te 16%"}, {"frequency_cm-1": 411, "symmetry": "A1", "relative_intensity": null, "raman_active": true, "kinetic_energy": "O 100%"}, {"frequency_cm-1": 533, "symmetry": "E (⊥ c)", "relative_intensity": 100, "raman_active": true, "kinetic_energy": "O 74%, Co 24%", "motion": "stretches Co–O"}, {"frequency_cm-1": 560, "symmetry": "E (⊥ c)", "relative_intensity": 4, "raman_active": true, "kinetic_energy": "O 99%", "motion": "stretches Co–O"}, {"frequency_cm-1": 571, "symmetry": "A2 (∥ c)", "relative_intensity": 6, "raman_active": false, "kinetic_energy": "O 79%, Co 21%", "motion": "stretches Co–O"}, {"frequency_cm-1": 611, "symmetry": "A1", "relative_intensity": null, "raman_active": true, "kinetic_energy": "O 100%", "motion": "stretches Co–O"}, {"frequency_cm-1": 640, "symmetry": "E (⊥ c)", "relative_intensity": 12, "raman_active": true, "kinetic_energy": "O 98%", "motion": "stretches Te–O"}, {"frequency_cm-1": 644, "symmetry": "A2 (∥ c)", "relative_intensity": 38, "raman_active": false, "kinetic_energy": "O 80%", "motion": "stretches Te–O"}, {"frequency_cm-1": 692, "symmetry": "E (⊥ c)", "relative_intensity": 19, "raman_active": true, "kinetic_energy": "O 95%", "motion": "stretches Te–O"}, {"frequency_cm-1": 734, "symmetry": "A1", "relative_intensity": null, "raman_active": true, "kinetic_energy": "O 100%", "motion": "stretches Te–O"}]}, "ground_state": {"method": "r²SCAN+U", "program": "dft", "energy_above_hull_meV_per_atom": 0, "magnetic_order": "none"}, "notes_on_the_results": {"notes": ["The Born charges, as means over directions and each element's atoms, are 2.13 for Co, 3.93 for In, 5.02 for Te and −1.85 for O. A line's dipole needn't follow from the mean Born charges, since their principal values run from 1.33 to 2.53 for Co, from 3.67 to 5.70 for Te and from −2.39 to −0.98 for O."]}, "run_times": {"this_property": ["r²SCAN+U DFPT Γ-point phonons, permittivity and Born charges with their ground state (9 atoms, 150 k-points, further k-points of its own for the field's response): 30 s on 16 vCPUs (AMD EPYC)."]}}